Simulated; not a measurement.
{"formula": "NaBi2IrO6", "space_group": "P2_1/c", "property": "orbital make-up of the electronic states", "method": {"name": "r²SCAN, with Löwdin's projections of the states", "program": "our DFT code", "known_error": "In our tests on 61 crystals, our DFT code and VASP agreed within 0.05 eV on a centre and 1 point on a share nine times in ten, but another choice of orbitals often changes a share by 10 to 60% of itself, and typically moves a centre by 0.1 eV, or by 0.3 for an early metal's d and 0.7 for a metal's p."}, "notes": ["Our DFT code projects the states on free atoms' orbitals, made orthogonal by Löwdin's method, and our own script averages over energy, so counts and shares are approximate.", "A shell's centre is the mean energy of the middle 80% of its filled states, over all its element's atoms, and its marks are the means around their 10% and 90% points. Its count includes its share of the bonds, so a formally empty shell has one too.", "What a shell has below the lowest energy that is counted, as in the 2s bands of N, O and F, is left out, so its count can be short.", "Energies are from the valence-band top, and states are counted down to −12 eV, or −17 for Bi 6s. A shell may have gaps between its marks, so its centre is a mean and needn't be a level. Weight in a distant band can pull a mark far out, and the centre too.", "The shares of the highest filled and the lowest empty state are means over any states that are degenerate with them. Those within 0.3 eV can differ, since a flatter band nearby can outweigh that state.", "The rest of the states lies in shells that aren't named, such as most elements' outer s, or in no orbital, as between the atoms. Most metals' empty p shells aren't projected on, so their neighbours' counts and shares take in part of that weight.", "These states are calculated without spin–orbit coupling, which would split Bi 6p and Ir 5d.", "The remaining notes are on the crystal's structure and ground state.", "With spin–orbit coupling a gap in r²SCAN is usually too narrow, so it needn't be nearer the real one than the gap without.", "The magnetic orders were compared without spin–orbit coupling, which is strong on Ir, and can change which is lowest.", "r²SCAN can choose the wrong magnetic order, or give one to a crystal that really has none."], "caution": "The crystal's structure or ground state is in some doubt; see the notes after the results.", "values": {"filled_shells": {"Bi 6s": {"electrons_per_atom": 1.7, "centre_eV": -9.09, "lower_mark_eV": -10.8, "upper_mark_eV": -2.2}, "Bi 6p": {"electrons_per_atom": 1.3, "centre_eV": -4.24, "lower_mark_eV": -6.6, "upper_mark_eV": -0.9}, "Ir 5d": {"electrons_per_atom": 6.4, "centre_eV": -4.07, "lower_mark_eV": -6.7, "upper_mark_eV": -0.4}, "O 2p": {"electrons_per_atom": 4.9, "centre_eV": -3.61, "lower_mark_eV": -6.5, "upper_mark_eV": -1.4}}, "shares_within_0.3_eV_of_the_valence_band_top_percent": {"O 2p": 44, "Ir 5d": 40, "Bi 6p": 10, "Bi 6s": 5, "the rest": 2}, "shares_within_0.3_eV_of_the_conduction_band_bottom_percent": {"Ir 5d": 48, "O 2p": 40, "Bi 6p": 7, "Bi 6s": 2, "the rest": 3}, "shares_of_the_highest_filled_state_percent": {"O 2p": 47, "Ir 5d": 37, "Bi 6p": 9, "Bi 6s": 5, "the rest": 2}, "shares_of_the_lowest_empty_state_percent": {"Ir 5d": 51, "O 2p": 34, "Bi 6p": 11, "Bi 6s": 2, "the rest": 3}}, "structure": {"cell": {"a": 5.5, "b": 6.154, "c": 9.792, "beta": 124.6}, "sites": [["Na", "2a", 0, 0, 0], ["Bi", "4e", 0.2214, 0.0676, 0.7227], ["Ir", "2d", 0.5, 0, 0.5], ["O", "4e", 0.1618, 0.1564, 0.4817], ["O", "4e", 0.2461, 0.7523, 0.416], ["O", "4e", 0.3933, 0.0758, 0.2734]], "relaxed_in": "r²SCAN", "starting_structure": "a calculated one from the Open Quantum Materials Database"}, "ground_state": {"method": "r²SCAN", "program": "our DFT code", "energy_above_hull_meV_per_atom": 0, "magnetic_order": "antiferromagnetic"}, "notes_on_the_results": {"notes": ["The remaining notes are on the crystal's structure and ground state.", "Without a U, the gap in r²SCAN of a compound with moments on an open d shell can be several times too narrow."]}, "run_times": {"this_property": ["Our DFT code, r²SCAN single point with density of states (20 atoms, 120 k-points, 630-point k-mesh for the density of states, spin-polarised): 3.1 min on 16 vCPUs (Intel Xeon)."]}}